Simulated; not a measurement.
{"formula": "Sr3LuFeO6", "space_group": "R-3c", "property": "refractive index and optical absorption", "method": {"name": "r²SCAN+U by independent particles, moved to HSE06's gap, without excitons, local fields, phonons or spin–orbit coupling", "program": "dft", "known_error": "We have no test on magnets, and in our tests on 54 other crystals with direct gaps over 1.2 eV, it missed the refractive index measured below the gap by 3% on average."}, "notes": ["In a magnet one shift for all transitions is crude, and those within an ion's own shell, which colour many such crystals, are missing.", "r²SCAN puts lutetium's filled 4f level too high, so it may form the valence top here or mix into it, where a real crystal's doesn't.", "The onsets share the error of HSE06's gap. In our tests on 44 magnetic insulators of 3d metals, HSE06 missed the measured gap, mostly an edge of absorption, by 0.7 eV on average, and was usually too wide.", "The remaining notes are on the crystal's structure and ground state.", "In our tests on oxides, the gap in r²SCAN with a U missed measured ones by 0.5 eV on average, and was about as often too wide as too narrow.", "r²SCAN+U can choose the wrong magnetic order, or give one to a crystal that really has none."], "values": {"refractive_index_at_long_wavelengths": 1.96, "electronic_permittivity": 3.86, "refractive_index_at_589_nm": 2.01, "refractive_index_at_589_nm_by_polarisation": {"across c": 1.98, "along c": 2.08}, "birefringence_at_long_wavelengths": 0.088, "birefringence_at_589_nm": 0.103, "abbe_number": 26, "onset_of_direct_absorption_at_1_per_μm_eV": 3.69, "onset_above_band_gap_eV": 0.27, "onset_of_direct_absorption_at_10_per_μm_eV": 4.08, "direct_absorption_at_589_nm_per_μm": 0, "efficiency_of_an_ideal_solar_cell_0.5_μm_thick_by_direct_absorption_percent": 0.8}, "structure": {"cell": {"a": 9.792, "c": 11.231}, "sites": [["Sr", "18e", 0.3661, 0, 0.25], ["Lu", "6a", 0, 0, 0.25], ["Fe", "6b", 0, 0, 0], ["O", "36f", 0.0204, 0.1745, 0.3867]], "relaxed_in": "r²SCAN+U (U = 2.5 eV on Fe)", "starting_structure": "a guess, made by putting other elements into another crystal's structure, and relaxing or resizing it with learned potentials"}, "ground_state": {"method": "r²SCAN+U", "program": "dft", "energy_above_hull_meV_per_atom": 20, "magnetic_order": "antiferromagnetic"}, "notes_on_the_results": {"notes": ["Every transition is moved up by 1.02 eV, which makes the least direct gap 3.43 eV, as in HSE06. That is also its band gap, to within 0.02 eV.", "The transition across r²SCAN+U's least direct gap is weak: its Kane energy 2|p|²/m is 0.02 eV, as a mean over polarisations (0.03 across c and 0.00 along c). That is summed over the 2 transitions within about 0.03 eV of the lowest. The first transition at that point whose mean Kane energy is 1 eV or more lies 2.40 eV higher.", "Some polarisation reaches 1 per μm at 3.47 eV, and at 3.81 eV all of them do, a spread of 0.34 eV. By axis, it is first reached at 3.47 eV across c and 3.81 eV along c. In between, the strongest absorption falls back to 0.05 per μm, at 3.63 eV.", "Up to 10 eV, the mean ε₂, smoothed by 0.1 eV, has peaks of 1.2 at 4.2 eV, 1.6 at 4.8 eV, 2.7 at 5.8 eV and 3.4 at 7.4 eV."]}, "run_times": {"this_property": ["HSE06 single point with band energies (44 atoms, 16 k-points, bands at 4 k-points, spin-polarised): 4.4 min on 32 vCPUs (Intel Xeon).", "r²SCAN+U single point with independent-particle optics (44 atoms, 4×4×4 k-mesh, 446 bands, k·p interpolation between the k-points, spin-polarised): 4.9 min on 16 vCPUs (Intel Xeon).", "r²SCAN+U single point with independent-particle optics (44 atoms, 4×4×4 k-mesh, 1 k-point for the optics, 163 empty bands, spin-polarised): 1.7 min on 16 vCPUs (Intel Xeon).", "Together these used 4.1 vCPU-hours."]}}